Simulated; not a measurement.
{"formula": "CH3O3PSn", "space_group": "P2_1/c", "property": "dielectric response", "method": {"name": "r²SCAN perturbation theory for the field, and r²SCAN+rVV10 finite displacements for the vibrations, at 0 K", "program": "dft"}, "notes": ["Harmonic stretches of bonds to H lie several per cent above the real ones.", "Any group that turns in the real crystal, and would add to the static permittivity, is held here in one orientation.", "The indices and the reflectance, at normal incidence, hold well below the gap and above the vibrations, and the polarisability is by Clausius and Mossotti's relation. A single permittivity is a mean over directions, and the single index and the reflectance follow from the mean electronic permittivity. The principal indices are listed lowest first, and the birefringence is their spread.", "Tensors have x along a and y in the plane of a and b, and a Born tensor is that of the atom at its site's listed position, with a row for each direction of the field. An element's sites are numbered in the structure's order.", "The listed frequencies are harmonic, at Γ and transverse, with each degenerate set given once. Stability away from Γ wasn't calculated.", "The values leave out spin–orbit coupling.", "The remaining notes are on the crystal's structure and ground state.", "The gap in r²SCAN+rVV10 is typically 20 to 30% too narrow, by our tests."], "caution": "Some of these results are doubtful; see the notes after them.", "structure": {"cell": {"a": 4.56, "b": 15.077, "c": 6.539, "beta": 100.24}, "sites": [["Sn", "4e", 0.0681, 0.1617, 0.2743], ["H", "4e", 0.2978, 0.5372, 0.6154], ["H", "4e", 0.366, 0.0276, 0.7013], ["H", "4e", 0.3891, 0.1047, 0.9106], ["C", "4e", 0.4882, 0.5738, 0.6996], ["P", "4e", 0.3633, 0.6581, 0.8548], ["O", "4e", 0.151, 0.7176, 0.7063], ["O", "4e", 0.2125, 0.6123, 0.0179], ["O", "4e", 0.3613, 0.212, 0.5409]], "relaxed_in": "r²SCAN+rVV10", "starting_structure": "a measured one from the Crystallography Open Database"}, "values": {"static_permittivity": 6.09, "electronic_permittivity": 3.04, "ionic_permittivity": 3.06, "refractive_index": 1.74, "principal_refractive_indices": [1.701, 1.762, 1.765], "birefringence": 0.064, "reflectance_below_the_gap": 0.073, "electronic_polarisability_Å3_per_formula_unit": 10.7, "static_permittivity_tensor": [[7.35, 0, -0.74], [0, 4.32, 0], [-0.74, 0, 6.61]], "electronic_permittivity_tensor": [[3.11, 0, 0], [0, 2.89, 0], [0, 0, 3.11]], "born_charges_e": [{"site": "Sn", "mean": 2.63, "tensor": [[2.8, 0.11, -0.25], [-0.02, 2.16, -0.11], [-0.23, -0.33, 2.92]]}, {"site": "H1", "mean": 0.06, "tensor": [[0.01, -0.11, -0.11], [-0.09, 0.13, -0.12], [-0.07, -0.13, 0.05]]}, {"site": "H2", "mean": 0.11, "tensor": [[0.07, -0.06, 0.02], [-0.07, 0.19, 0.02], [-0.04, 0, 0.07]]}, {"site": "H3", "mean": 0.06, "tensor": [[0.07, -0.03, 0.05], [0.02, 0.05, 0], [0.07, 0.01, 0.05]]}, {"site": "C", "mean": -0.56, "tensor": [[-0.5, 0.1, 0.09], [0.24, -0.63, -0.06], [0.1, -0.06, -0.56]]}, {"site": "P", "mean": 3.38, "tensor": [[3.89, 0.63, 0.53], [-0.29, 2.68, -0.28], [0.4, -0.28, 3.56]]}, {"site": "O1", "mean": -1.88, "tensor": [[-1.74, 0.95, -0.44], [0.99, -2.19, 0.43], [-0.58, 0.68, -1.72]]}, {"site": "O2", "mean": -1.89, "tensor": [[-2.34, -0.18, 1.15], [0.08, -1.15, -0.01], [1.12, 0.25, -2.18]]}, {"site": "O3", "mean": -1.9, "tensor": [[-2.26, 0.56, -1.04], [0.26, -1.25, -0.11], [-0.77, -0.18, -2.19]]}], "infrared_active_frequencies_cm-1": [57, 77, 88, 119, 125, 125, 141, 154, 168, 194, 195, 219, 220, 236, 241, 257, 263, 352, 360, 395, 421, 466, 475, 499, 502, 531, 534, 776, 780, 900, 901, 907, 907, 977, 981, 1010, 1011, 1044, 1085, 1308, 1310, 1444, 1445, 1447, 1448, 3016, 3016, 3109, 3109, 3118, 3118], "permittivity_that_each_adds": [0.07, 0.58, 0.01, 0.03, 0.47, 0.01, 0.06, 0.03, 0.43, 0.02, 0.02, 0.26, 0.02, 0.02, 0.04, 0.01, 0.12, 0.01, 0.04, 0.07, 0.0, 0.05, 0.0, 0.07, 0.02, 0.03, 0.07, 0.01, 0.0, 0.0, 0.0, 0.0, 0.0, 0.04, 0.13, 0.0, 0.15, 0.08, 0.05, 0.0, 0.0, 0.0, 0.0, 0.0, 0.0, 0.0, 0.0, 0.0, 0.0, 0.0, 0.0], "other_optical_frequencies_cm-1": [22, 29, 42, 61, 69, 90, 120, 120, 126, 146, 156, 174, 189, 197, 222, 227, 242, 245, 259, 261, 352, 359, 395, 417, 464, 473, 500, 505, 531, 554, 783, 785, 891, 891, 910, 911, 978, 986, 1008, 1009, 1044, 1116, 1325, 1326, 1432, 1433, 1447, 1448, 3016, 3016, 3108, 3108, 3117, 3117], "highest_polar_longitudinal_frequency_cm-1": 3118}, "ground_state": {"method": "r²SCAN+rVV10", "program": "dft", "energy_above_hull_meV_per_atom": 0, "magnetic_order": "none"}, "notes_on_the_results": {"notes": ["Light that passes straight through the layers has indices of 1.762 and 1.765, which differ by 0.003.", "For a field straight across the layers the static permittivity is 4.32. Of the 3.06 that the ions add to the mean permittivity, 0.58 comes from the vibration at 77 cm⁻¹ (kinetic energy 72% Sn and 20% O), 0.47 from that at 125 cm⁻¹ (69% O and 14% Sn) and 0.43 from that at 168 cm⁻¹ (45% O, 26% Sn and 16% C). The polar vibrations' mean frequency, weighted by what each adds and taken over inverse squares, is 134 cm⁻¹. That leaves out those under 77 cm⁻¹, which together add only 0.07.", "The lowest optical vibration's kinetic energy is 58% Sn, 22% O and 14% P, and the highest one's 91% H.", "The lowest vibration at Γ, at 22 cm⁻¹, is too near zero to tell whether the crystal would distort.", "The structure's symmetry forbids piezoelectricity."], "on_the_method": {"known_error": "In our tests against measurements, in r²SCAN, electronic permittivities of main-group and closed-shell compounds were typically 4% too high (65 crystals), and static ones under 20 were 4% off (85, mostly measured at room temperature), but no tested crystal was molecular or hydrogen-bonded."}}, "run_times": {"this_property": ["r²SCAN+rVV10 finite-difference Γ-point phonons with their ground state (36 atoms, 20 k-points): 6.0 min on 16 vCPUs (Intel Xeon).", "r²SCAN DFPT permittivity and Born charges with their ground state (36 atoms, 20 k-points, further k-points of its own for the field's response): 17 s on 16 vCPUs (AMD EPYC).", "Together these used 1.7 vCPU-hours."]}}